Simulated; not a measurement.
{"formula": "Ba2NiRhO6", "space_group": "Fm-3m", "property": "orbital make-up of the electronic states", "method": {"name": "r²SCAN+U (U = 2.4 eV on Ni), with Löwdin's projections of the states", "program": "our DFT code", "known_error": "In our tests on eleven compounds of Cr to Ni, VASP's U, which acts on other orbitals than our DFT code's, gave the d states 1 to 9 points more of the valence edge, in one made the lowest empty state another band's, and moved the d states' centre up by up to 0.4 eV and the anion's p down by up to 0.6 in the five where those were compared, while another choice of orbitals often changes a share by 10 to 60% of itself."}, "notes": ["Our DFT code projects the states on free atoms' orbitals, made orthogonal by Löwdin's method, and our own script averages over energy, so counts and shares are approximate.", "A shell's centre is the mean energy of the middle 80% of its filled states, over all its element's atoms, and its marks are the means around their 10% and 90% points. Its count includes its share of the bonds, so a formally empty shell has one too.", "What a shell has below the lowest energy that is counted, as in the 2s bands of N, O and F, is left out, so its count can be short.", "Energies are from the valence-band top, and states are counted down to −12 eV, or −17 for Ba 5p. A shell may have gaps between its marks, so its centre is a mean and needn't be a level. Weight in a distant band can pull a mark far out, and the centre too.", "The U lowers the filled states of the shell that it acts on and raises the empty ones, so these figures depend on its size.", "The shares of the highest filled and the lowest empty state are means over any states that are degenerate with them. Those within 0.3 eV can differ, since a flatter band nearby can outweigh that state.", "The rest of the states lies in shells that aren't named, such as most elements' outer s, or in no orbital, as between the atoms. Most metals' empty p shells aren't projected on, so their neighbours' counts and shares take in part of that weight.", "The empty d shell of Ba is projected on for the shares, and not for the counts.", "The d shell of Ba is wide enough to take in part of the neighbours' states, so its weight in the filled states can be too high.", "These states are calculated without spin–orbit coupling, which would split Ba 5p.", "The remaining notes are on the crystal's structure and ground state.", "r²SCAN+U can choose the wrong magnetic order, or give one to a crystal that really has none."], "caution": "The crystal's structure or ground state is in some doubt; see the notes after the results.", "values": {"filled_shells": {"Ba 5p": {"electrons_per_atom": 5.9, "centre_eV": -10.27, "lower_mark_eV": -10.6, "upper_mark_eV": -8.6}, "Ni 3d": {"electrons_per_atom": 8.1, "centre_eV": -3.28, "lower_mark_eV": -5.4, "upper_mark_eV": -1.0}, "Rh 4d": {"electrons_per_atom": 6.5, "centre_eV": -4.71, "lower_mark_eV": -6.3, "upper_mark_eV": -1.0}, "O 2p": {"electrons_per_atom": 5.1, "centre_eV": -2.2, "lower_mark_eV": -5.5, "upper_mark_eV": -0.4}}, "shares_within_0.3_eV_of_the_valence_band_top_percent": {"O 2p": 82, "Rh 4d": 9, "Ni 3d": 4, "Ba 5d": 2, "the rest": 2}, "shares_within_0.3_eV_of_the_conduction_band_bottom_percent": {"O 2p": 47, "Rh 4d": 42, "Ba 5d": 5, "Ni 3d": 2, "the rest": 3}, "shares_of_the_highest_filled_state_percent": {"O 2p": 98, "Ba 5d": 1, "the rest": 1}, "shares_of_the_lowest_empty_state_percent": {"Rh 4d": 44, "O 2p": 43, "Ba 5d": 7, "Ni 3d": 3, "the rest": 3}}, "structure": {"cell": {"a": 8.026}, "sites": [["Ba", "8c", 0.25, 0.25, 0.25], ["Ni", "4a", 0, 0, 0], ["Rh", "4b", 0.5, 0.5, 0.5], ["O", "24e", 0.2581, 0, 0]], "relaxed_in": "r²SCAN+U (U = 2.4 eV on Ni)", "starting_structure": "a calculated one from the Alexandria database"}, "ground_state": {"method": "r²SCAN+U", "program": "our DFT code", "energy_above_hull_meV_per_atom": 19, "magnetic_order": "antiferromagnetic"}, "notes_on_the_results": {"notes": ["The highest energy at which Ba 5p holds most of the states is −9.91 eV, and the next band begins 3.00 eV above that.", "The remaining notes are on the crystal's structure and ground state.", "In its magnetic order, a distortion shifts atoms by up to 0.01 Å, which is averaged out in the structure that is given.", "The crystal has moments on Rh, which has no U, and in our tests on such compounds the gap in r²SCAN+U was typically a third of HSE06's.", "The ground state leaves out spin–orbit coupling, which is strong on Rh, and can change or remove the moments, and with them the order and any gap."]}, "run_times": {"this_property": ["Our DFT code, r²SCAN+U single point with density of states, 2 runs (40 atoms, 75 k-points, 400-point k-mesh for the density of states, spin-polarised): 93 s to 3.5 min each on 16 vCPUs (AMD EPYC).", "Of these, the runs added for the analysis of the shells (methods run: r²SCAN+U) used 25 vCPU-minutes.", "Of these, the runs added for the analysis of the band edges (methods run: r²SCAN+U) used 55 vCPU-minutes.", "A calculation may also rest on runs that weren't added for it."]}}